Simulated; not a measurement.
{"material": "amorphous Zr₀.₉La₀.₁O₁.₉₅ on GaN", "family": "amorphous insulators on GaN and silicon carbide", "design": {"channel": "GaN", "host": "Zr", "guest": "La", "share": 0.1, "nitrogen": 0}, "what": "one periodic stack of amorphous Zr₀.₉La₀.₁O₁.₉₅ and GaN(0001), with two interfaces", "formula": "Ga120La4Zr32H18N120O79", "method": "Quenched from the melt with the learned potential PET-MAD, and partly relaxed in r²SCAN with the channel's inner planes held. The barriers use this stack's line-up, HSE06 edges for the channel, and dielectric-dependent PBE0 edges for the vibrating glass. The channel is two mirrored halves, whose backs are capped with hydrogen and face each other across a gap.", "check_against_measurements": {"summary": "Barriers for holes were compared with 18 photoemission values from three groups, mostly of simple oxides on GaN. A change of insulator within one group's values was 0.63 eV off, against 1.03 eV for predicting no change, but among the metal oxides alone it was hardly better than predicting no change. Barriers for electrons failed the same check (1.6 eV off, no better than no change), and oxynitrides, the interface's own dipole and the other properties are unchecked.", "properties": {"barrier for holes": {"bar": "missed, with an error in a change of 0.63 eV, where 0.5 was allowed and predicting no change gives 1.03", "least_change_taken_as_resolved": "0.65 eV"}}, "failed": {"barrier for electrons": "an error in a change of 1.63 eV, against a bar of 0.50 and 1.60 for predicting no change"}}, "known_limit": "Against 12 measured cases on GaN and SiC, ten of this method's conduction edges were within about 0.8 eV, as often high as low. MgO's was about 3 eV too low, and that of an oxide of Al and Ti 1.5 eV too high. So a change in the barrier for electrons between insulators was no better than predicting none.", "caveats": ["By our own rule, a cell is partly crystallised if its cations' strongest Bragg peak is over half a perfect crystal's. Glassy ones have 0.15 to 0.4 of it, and some lie between.", "The hybrid's gaps of these glasses can miss those of real films by about 2 eV either way. Silica's is 9.9 eV against a measured 8.9 (Afanas'ev and Stesmans, 2000), and MgO's barriers on GaN are 2.3 eV for holes and 0.1 for electrons, against a measured 1.2 and 2.8 (Supardan and colleagues, 2019)."], "against_photoemission": "This very pair wasn't compared. In the check's ZrO₂ on GaN, the insulator's conduction edge over the channel's valence edge is 0.32 eV below one group's measured value, and the barrier for holes is 0.75 eV above one group's measured value. This design may miss by another amount.", "quench_ps": 13.8, "partly_crystallised": false, "strongest_bragg_peak_of_the_cations": 0.213, "barriers_ev": {"electrons": 1.004, "holes": 1.404}, "r2scan_gap_at_one_k_point_ev": 2.135, "largest_force_left_ev_angstrom": 0.075, "structure_from_learned_potential": {"lattice_angstrom": [[9.567, 5.524, 0.0], [-9.567, 5.524, 0.0], [0.0, 0.0, 45.048]], "sites_fractional": [["Ga", 0.0093, 0.5095, 0.623], ["Ga", 0.178, 0.8399, 0.6223], ["Ga", 0.0046, 0.0067, 0.6227], ["Ga", 0.1756, 0.3409, 0.6234], ["Ga", 0.3412, 0.6704, 0.6217], ["Ga", 0.3327, 0.1684, 0.6245], ["Ga", 0.5086, 0.5032, 0.6223], ["Ga", 0.6717, 0.8441, 0.6215], ["Ga", 0.5004, 0.0127, 0.6207], ["Ga", 0.6776, 0.3407, 0.6249], ["Ga", 0.8377, 0.6767, 0.6229], ["Ga", 0.8417, 0.1764, 0.6216], ["N", 0.1745, 0.6716, 0.6081], ["N", 0.335, 0.0078, 0.607], ["N", 0.17, 0.1724, 0.6086], ["N", 0.3425, 0.5046, 0.6082], ["N", 0.5028, 0.8427, 0.6089], ["N", 0.5054, 0.3335, 0.6103], ["N", 0.67, 0.6746, 0.6084], ["N", 0.8399, 0.0084, 0.6077], ["N", 0.6738, 0.1754, 0.608], ["N", 0.8415, 0.5101, 0.6093], ["N", 0.0081, 0.8398, 0.6097], ["N", 0.0092, 0.3427, 0.6089], ["Ga", 0.1673, 0.667, 0.565], ["Ga", 0.3331, 0.0012, 0.5645], ["Ga", 0.1674, 0.1674, 0.5655], ["Ga", 0.3343, 0.5, 0.5651], ["Ga", 0.5002, 0.8345, 0.5651], ["Ga", 0.5006, 0.3324, 0.5661], ["Ga", 0.6669, 0.6674, 0.5651], ["Ga", 0.8346, 0.0013, 0.5648], ["Ga", 0.6679, 0.1685, 0.565], ["Ga", 0.8343, 0.501, 0.5657], ["Ga", 0.0012, 0.8342, 0.5657], ["Ga", 0.0017, 0.3348, 0.5654], ["N", 0.0, 0.5, 0.551], ["N", 0.1667, 0.8333, 0.551], ["N", 0.0, 0.0, 0.551], ["N", 0.1667, 0.3333, 0.551], ["N", 0.3333, 0.6667, 0.551], ["N", 0.3333, 0.1667, 0.551], ["N", 0.5, 0.5, 0.551], ["N", 0.6667, 0.8333, 0.551], ["N", 0.5, 0.0, 0.551], ["N", 0.6667, 0.3333, 0.551], ["N", 0.8333, 0.6667, 0.551], ["N", 0.8333, 0.1667, 0.551], ["Ga", 0.0, 0.5, 0.5075], ["Ga", 0.1667, 0.8333, 0.5075], ["Ga", 0.0, 0.0, 0.5075], ["Ga", 0.1667, 0.3333, 0.5075], ["Ga", 0.3333, 0.6667, 0.5075], ["Ga", 0.3333, 0.1667, 0.5075], ["Ga", 0.5, 0.5, 0.5075], ["Ga", 0.6667, 0.8333, 0.5075], ["Ga", 0.5, 0.0, 0.5075], ["Ga", 0.6667, 0.3333, 0.5075], ["Ga", 0.8333, 0.6667, 0.5075], ["Ga", 0.8333, 0.1667, 0.5075], ["N", 0.1667, 0.6667, 0.4933], ["N", 0.3333, 1.0, 0.4933], ["N", 0.1667, 0.1667, 0.4933], ["N", 0.3333, 0.5, 0.4933], ["N", 0.5, 0.8333, 0.4933], ["N", 0.5, 0.3333, 0.4933], ["N", 0.6667, 0.6667, 0.4933], ["N", 0.8333, 1.0, 0.4933], ["N", 0.6667, 0.1667, 0.4933], ["N", 0.8333, 0.5, 0.4933], ["N", 0.0, 0.8333, 0.4933], ["N", 1.0, 0.3333, 0.4933], ["Ga", 0.1667, 0.6667, 0.4499], ["Ga", 0.3333, 1.0, 0.4499], ["Ga", 0.1667, 0.1667, 0.4499], ["Ga", 0.3333, 0.5, 0.4499], ["Ga", 0.5, 0.8333, 0.4499], ["Ga", 0.5, 0.3333, 0.4499], ["Ga", 0.6667, 0.6667, 0.4499], ["Ga", 0.8333, 1.0, 0.4499], ["Ga", 0.6667, 0.1667, 0.4499], ["Ga", 0.8333, 0.5, 0.4499], ["Ga", 0.0, 0.8333, 0.4499], ["Ga", 1.0, 0.3333, 0.4499], ["N", 0.0, 0.5, 0.4357], ["N", 0.1667, 0.8333, 0.4357], ["N", 0.0, 0.0, 0.4357], ["N", 0.1667, 0.3333, 0.4357], ["N", 0.3333, 0.6667, 0.4357], ["N", 0.3333, 0.1667, 0.4357], ["N", 0.5, 0.5, 0.4357], ["N", 0.6667, 0.8333, 0.4357], ["N", 0.5, 0.0, 0.4357], ["N", 0.6667, 0.3333, 0.4357], ["N", 0.8333, 0.6667, 0.4357], ["N", 0.8333, 0.1667, 0.4357], ["Ga", 0.0, 0.5, 0.3922], ["Ga", 0.1667, 0.8333, 0.3922], ["Ga", 0.0, 0.0, 0.3922], ["Ga", 0.1667, 0.3333, 0.3922], ["Ga", 0.3333, 0.6667, 0.3922], ["Ga", 0.3333, 0.1667, 0.3922], ["Ga", 0.5, 0.5, 0.3922], ["Ga", 0.6667, 0.8333, 0.3922], ["Ga", 0.5, 0.0, 0.3922], ["Ga", 0.6667, 0.3333, 0.3922], ["Ga", 0.8333, 0.6667, 0.3922], ["Ga", 0.8333, 0.1667, 0.3922], ["N", 0.1667, 0.6667, 0.378], ["N", 0.3333, 1.0, 0.378], ["N", 0.1667, 0.1667, 0.378], ["N", 0.3333, 0.5, 0.378], ["N", 0.5, 0.8333, 0.378], ["N", 0.5, 0.3333, 0.378], ["N", 0.6667, 0.6667, 0.378], ["N", 0.8333, 1.0, 0.378], ["N", 0.6667, 0.1667, 0.378], ["N", 0.8333, 0.5, 0.378], ["N", 0.0, 0.8333, 0.378], ["N", 1.0, 0.3333, 0.378], ["H", 0.3333, 1.0, 0.3554], ["H", 0.1667, 0.1667, 0.3554], ["H", 0.3333, 0.5, 0.3554], ["H", 0.5, 0.8333, 0.3554], ["H", 0.6667, 0.6667, 0.3554], ["H", 0.6667, 0.1667, 0.3554], ["H", 0.8333, 0.5, 0.3554], ["H", 0.0, 0.8333, 0.3554], ["H", 1.0, 0.3333, 0.3554], ["Ga", 0.9964, 0.4954, 0.0004], ["Ga", 0.1641, 0.829, 0.9991], ["Ga", 0.9941, 0.9948, 0.9997], ["Ga", 0.1586, 0.3282, 0.9995], ["Ga", 0.3255, 0.6586, 0.9978], ["Ga", 0.3276, 0.1634, 0.9985], ["Ga", 0.4933, 0.4931, 0.9991], ["Ga", 0.6646, 0.8271, 0.0015], ["Ga", 0.4911, 0.9972, 0.9996], ["Ga", 0.6618, 0.326, 0.0007], ["Ga", 0.8292, 0.6581, 0.9995], ["Ga", 0.8238, 0.1606, 0.0025], ["N", 0.1634, 0.6643, 0.0139], ["N", 0.3237, 0.9977, 0.0142], ["N", 0.1605, 0.1621, 0.0134], ["N", 0.3274, 0.4931, 0.0134], ["N", 0.4958, 0.8279, 0.0133], ["N", 0.4933, 0.3273, 0.0137], ["N", 0.662, 0.6571, 0.0138], ["N", 0.8304, 0.9951, 0.0149], ["N", 0.6583, 0.1605, 0.0153], ["N", 0.8294, 0.4945, 0.0145], ["N", 0.9947, 0.8279, 0.013], ["N", 0.995, 0.329, 0.0144], ["Ga", 0.167, 0.6669, 0.0572], ["Ga", 0.3321, 0.0, 0.0573], ["Ga", 0.1664, 0.1662, 0.0571], ["Ga", 0.3328, 0.4996, 0.057], ["Ga", 0.499, 0.8326, 0.0569], ["Ga", 0.4987, 0.3324, 0.0572], ["Ga", 0.6661, 0.6649, 0.0574], ["Ga", 0.8334, 0.9992, 0.058], ["Ga", 0.665, 0.1657, 0.0581], ["Ga", 0.833, 0.4995, 0.0576], ["Ga", 0.9997, 0.8327, 0.0571], ["Ga", 0.0001, 0.3334, 0.0577], ["N", 0.0, 0.5, 0.0719], ["N", 0.1667, 0.8333, 0.0719], ["N", 0.0, 0.0, 0.0719], ["N", 0.1667, 0.3333, 0.0719], ["N", 0.3333, 0.6667, 0.0719], ["N", 0.3333, 0.1667, 0.0719], ["N", 0.5, 0.5, 0.0719], ["N", 0.6667, 0.8333, 0.0719], ["N", 0.5, 0.0, 0.0719], ["N", 0.6667, 0.3333, 0.0719], ["N", 0.8333, 0.6667, 0.0719], ["N", 0.8333, 0.1667, 0.0719], ["Ga", 0.0, 0.5, 0.1153], ["Ga", 0.1667, 0.8333, 0.1153], ["Ga", 0.0, 0.0, 0.1153], ["Ga", 0.1667, 0.3333, 0.1153], ["Ga", 0.3333, 0.6667, 0.1153], ["Ga", 0.3333, 0.1667, 0.1153], ["Ga", 0.5, 0.5, 0.1153], ["Ga", 0.6667, 0.8333, 0.1153], ["Ga", 0.5, 0.0, 0.1153], ["Ga", 0.6667, 0.3333, 0.1153], ["Ga", 0.8333, 0.6667, 0.1153], ["Ga", 0.8333, 0.1667, 0.1153], ["N", 0.1667, 0.6667, 0.1295], ["N", 0.3333, 1.0, 0.1295], ["N", 0.1667, 0.1667, 0.1295], ["N", 0.3333, 0.5, 0.1295], ["N", 0.5, 0.8333, 0.1295], ["N", 0.5, 0.3333, 0.1295], ["N", 0.6667, 0.6667, 0.1295], ["N", 0.8333, 1.0, 0.1295], ["N", 0.6667, 0.1667, 0.1295], ["N", 0.8333, 0.5, 0.1295], ["N", 0.0, 0.8333, 0.1295], ["N", 1.0, 0.3333, 0.1295], ["Ga", 0.1667, 0.6667, 0.173], ["Ga", 0.3333, 1.0, 0.173], ["Ga", 0.1667, 0.1667, 0.173], ["Ga", 0.3333, 0.5, 0.173], ["Ga", 0.5, 0.8333, 0.173], ["Ga", 0.5, 0.3333, 0.173], ["Ga", 0.6667, 0.6667, 0.173], ["Ga", 0.8333, 1.0, 0.173], ["Ga", 0.6667, 0.1667, 0.173], ["Ga", 0.8333, 0.5, 0.173], ["Ga", 0.0, 0.8333, 0.173], ["Ga", 1.0, 0.3333, 0.173], ["N", 0.0, 0.5, 0.1872], ["N", 0.1667, 0.8333, 0.1872], ["N", 0.0, 0.0, 0.1872], ["N", 0.1667, 0.3333, 0.1872], ["N", 0.3333, 0.6667, 0.1872], ["N", 0.3333, 0.1667, 0.1872], ["N", 0.5, 0.5, 0.1872], ["N", 0.6667, 0.8333, 0.1872], ["N", 0.5, 0.0, 0.1872], ["N", 0.6667, 0.3333, 0.1872], ["N", 0.8333, 0.6667, 0.1872], ["N", 0.8333, 0.1667, 0.1872], ["Ga", 0.0, 0.5, 0.2306], ["Ga", 0.1667, 0.8333, 0.2306], ["Ga", 0.0, 0.0, 0.2306], ["Ga", 0.1667, 0.3333, 0.2306], ["Ga", 0.3333, 0.6667, 0.2306], ["Ga", 0.3333, 0.1667, 0.2306], ["Ga", 0.5, 0.5, 0.2306], ["Ga", 0.6667, 0.8333, 0.2306], ["Ga", 0.5, 0.0, 0.2306], ["Ga", 0.6667, 0.3333, 0.2306], ["Ga", 0.8333, 0.6667, 0.2306], ["Ga", 0.8333, 0.1667, 0.2306], ["N", 0.1667, 0.6667, 0.2448], ["N", 0.3333, 1.0, 0.2448], ["N", 0.1667, 0.1667, 0.2448], ["N", 0.3333, 0.5, 0.2448], ["N", 0.5, 0.8333, 0.2448], ["N", 0.5, 0.3333, 0.2448], ["N", 0.6667, 0.6667, 0.2448], ["N", 0.8333, 1.0, 0.2448], ["N", 0.6667, 0.1667, 0.2448], ["N", 0.8333, 0.5, 0.2448], ["N", 0.0, 0.8333, 0.2448], ["N", 1.0, 0.3333, 0.2448], ["H", 0.3333, 1.0, 0.2675], ["H", 0.1667, 0.1667, 0.2675], ["H", 0.3333, 0.5, 0.2675], ["H", 0.5, 0.8333, 0.2675], ["H", 0.6667, 0.6667, 0.2675], ["H", 0.6667, 0.1667, 0.2675], ["H", 0.8333, 0.5, 0.2675], ["H", 0.0, 0.8333, 0.2675], ["H", 1.0, 0.3333, 0.2675], ["O", 0.7275, 0.3831, 0.665], ["O", 0.4826, 0.1598, 0.7288], ["O", 0.0641, 0.6099, 0.7771], ["O", 0.0434, 0.5282, 0.6646], ["O", 0.5036, 0.0968, 0.7924], ["O", 0.4854, 0.0588, 0.8496], ["Zr", 0.9146, 0.3717, 0.6955], ["Zr", 0.0098, 0.6372, 0.9316], ["O", 0.1545, 0.2262, 0.8295], ["Zr", 0.1311, 0.1752, 0.6929], ["O", 0.2809, 0.2002, 0.7799], ["O", 0.1415, 0.3049, 0.9572], ["Zr", 0.8947, 0.4178, 0.8718], ["O", 0.844, 0.4879, 0.7165], ["O", 0.3209, 0.6454, 0.9578], ["O", 0.3725, 0.7597, 0.7742], ["O", 0.4431, 0.4695, 0.7699], ["Zr", 0.8124, 0.8101, 0.9305], ["O", 0.0708, 0.4113, 0.8491], ["Zr", 0.5865, 0.2471, 0.8261], ["O", 0.9371, 0.0747, 0.784], ["O", 0.5979, 0.9085, 0.8194], ["O", 0.7426, 0.1954, 0.7158], ["La", 0.0969, 0.8144, 0.8565], ["O", 0.9944, 0.8202, 0.9088], ["Zr", 0.7619, 0.8503, 0.8119], ["O", 0.1311, 0.1551, 0.9074], ["O", 0.4771, 0.3244, 0.9076], ["O", 0.35, 0.6487, 0.6632], ["O", 0.6692, 0.6403, 0.9094], ["Zr", 0.3887, 0.278, 0.7418], ["O", 0.4818, 0.4686, 0.9568], ["O", 0.1774, 0.8195, 0.7149], ["O", 0.2383, 0.1054, 0.7183], ["O", 0.6698, 0.3033, 0.8693], ["O", 0.6727, 0.3579, 0.7858], ["O", 0.3646, 0.5348, 0.8363], ["O", 0.8297, 0.7121, 0.7202], ["O", 0.4557, 0.7303, 0.8844], ["Zr", 0.3104, 0.3414, 0.9314], ["Zr", 0.6527, 0.0404, 0.6827], ["Zr", 0.8671, 0.1068, 0.7428], ["O", 0.2344, 0.8425, 0.6613], ["O", 0.4533, 0.9814, 0.9607], ["O", 0.6812, 0.8005, 0.7657], ["Zr", 0.4866, 0.1425, 0.8923], ["O", 0.2771, 0.0015, 0.8955], ["La", 0.5757, 0.5838, 0.8615], ["O", 0.8356, 0.6149, 0.7727], ["O", 0.2703, 0.7479, 0.8405], ["O", 0.0596, 0.8759, 0.7611], ["O", 0.2035, 0.3467, 0.6639], ["O", 0.9009, 0.1217, 0.845], ["Zr", 0.8275, 0.8633, 0.692], ["Zr", 0.3326, 0.3783, 0.8083], ["O", 0.8716, 0.2793, 0.7709], ["O", 0.8196, 0.6996, 0.6635], ["Zr", 0.9718, 0.2501, 0.8093], ["Zr", 0.6524, 0.6071, 0.7609], ["O", 0.657, 0.3345, 0.9604], ["Zr", 0.0879, 0.2493, 0.8715], ["O", 0.8198, 0.3123, 0.8262], ["O", 0.8321, 0.4972, 0.9073], ["O", 0.5776, 0.6768, 0.7136], ["O", 0.6619, 0.6423, 0.8086], ["O", 0.2645, 0.4213, 0.8927], ["O", 0.1408, 0.825, 0.9567], ["La", 0.6814, 0.9882, 0.8694], ["O", 0.5064, 0.0649, 0.6609], ["Zr", 0.2707, 0.6014, 0.8679], ["O", 0.9619, 0.8854, 0.8223], ["Zr", 0.9948, 0.6968, 0.74], ["O", 0.0962, 0.6095, 0.8909], ["O", 0.9682, 0.0178, 0.72], ["O", 0.2951, 0.358, 0.7163], ["O", 0.94, 0.2699, 0.8975], ["O", 0.6859, 0.8872, 0.6617], ["O", 0.459, 0.9066, 0.7066], ["Zr", 0.642, 0.1934, 0.7572], ["O", 0.8302, 0.6479, 0.9565], ["O", 0.7249, 0.8111, 0.855], ["O", 0.8205, 0.9787, 0.9105], ["O", 0.5292, 0.4977, 0.6639], ["O", 0.2327, 0.9426, 0.8151], ["Zr", 0.948, 0.1569, 0.9351], ["O", 0.6489, 0.0177, 0.7595], ["Zr", 0.6541, 0.4626, 0.9328], ["Zr", 0.5311, 0.8174, 0.7388], ["O", 0.7216, 0.9488, 0.7143], ["O", 0.0839, 0.5466, 0.7227], ["O", 0.8339, 0.1982, 0.6624], ["O", 0.8148, 0.1478, 0.9621], ["O", 0.29, 0.1314, 0.6645], ["Zr", 0.208, 0.5674, 0.7603], ["O", 0.4763, 0.3447, 0.8316], ["O", 0.9996, 0.5065, 0.9598], ["O", 0.5825, 0.0553, 0.9068], ["O", 0.9877, 0.9909, 0.9564], ["O", 0.1629, 0.4032, 0.7863], ["Zr", 0.3345, 0.0144, 0.6946], ["O", 0.2969, 0.1643, 0.956], ["O", 0.6813, 0.8137, 0.9609], ["O", 0.9173, 0.5747, 0.8403], ["O", 0.3354, 0.6363, 0.7224], ["La", 0.4941, 0.8332, 0.937], ["Zr", 0.4015, 0.5295, 0.6909], ["Zr", 0.2158, 0.6856, 0.6896], ["O", 0.5807, 0.4432, 0.727], ["Zr", 0.1155, 0.0045, 0.7934], ["O", 0.0076, 0.2635, 0.7139], ["Zr", 0.4127, 0.8988, 0.8123], ["Zr", 0.7112, 0.5229, 0.6911], ["O", 0.9893, 0.01, 0.664], ["Zr", 0.8796, 0.4946, 0.7989], ["Zr", 0.1617, 0.9905, 0.9317]]}, "structure_after_r2scan": {"lattice_angstrom": [[9.567, 5.524, 0.0], [-9.567, 5.524, 0.0], [0.0, 0.0, 45.048]], "sites_fractional": [["Ga", 0.0094, 0.5088, 0.6231], ["Ga", 0.1782, 0.8391, 0.6226], ["Ga", 0.0047, 0.0058, 0.623], ["Ga", 0.176, 0.3402, 0.6237], ["Ga", 0.3416, 0.6697, 0.6218], ["Ga", 0.3327, 0.1674, 0.6249], ["Ga", 0.509, 0.5021, 0.6225], ["Ga", 0.672, 0.8436, 0.6217], ["Ga", 0.5008, 0.0121, 0.6209], ["Ga", 0.6775, 0.3398, 0.6251], ["Ga", 0.8381, 0.6762, 0.6231], ["Ga", 0.8421, 0.1758, 0.6219], ["N", 0.1751, 0.6712, 0.6082], ["N", 0.3352, 0.0071, 0.6073], ["N", 0.1703, 0.1717, 0.6088], ["N", 0.343, 0.504, 0.6084], ["N", 0.5032, 0.8423, 0.6089], ["N", 0.5055, 0.3327, 0.6103], ["N", 0.6704, 0.6741, 0.6085], ["N", 0.8404, 0.008, 0.6078], ["N", 0.6742, 0.1748, 0.6082], ["N", 0.8416, 0.5096, 0.6094], ["N", 0.0084, 0.8392, 0.6098], ["N", 0.0096, 0.3422, 0.6091], ["Ga", 0.1674, 0.6671, 0.5651], ["Ga", 0.3332, 0.0012, 0.5647], ["Ga", 0.1674, 0.1674, 0.5657], ["Ga", 0.3343, 0.4999, 0.5652], ["Ga", 0.5002, 0.8345, 0.5652], ["Ga", 0.5005, 0.3321, 0.5662], ["Ga", 0.6669, 0.6674, 0.5652], ["Ga", 0.8347, 0.0014, 0.5649], ["Ga", 0.6679, 0.1684, 0.5651], ["Ga", 0.8343, 0.5011, 0.5658], ["Ga", 0.0013, 0.8342, 0.5658], ["Ga", 0.0018, 0.3347, 0.5655], ["N", 0.0, 0.5, 0.551], ["N", 0.1667, 0.8333, 0.551], ["N", 0.0, 0.0, 0.551], ["N", 0.1667, 0.3333, 0.551], ["N", 0.3333, 0.6667, 0.551], ["N", 0.3333, 0.1667, 0.551], ["N", 0.5, 0.5, 0.551], ["N", 0.6667, 0.8333, 0.551], ["N", 0.5, 0.0, 0.551], ["N", 0.6667, 0.3333, 0.551], ["N", 0.8333, 0.6667, 0.551], ["N", 0.8333, 0.1667, 0.551], ["Ga", 0.0, 0.5, 0.5075], ["Ga", 0.1667, 0.8333, 0.5075], ["Ga", 0.0, 0.0, 0.5075], ["Ga", 0.1667, 0.3333, 0.5075], ["Ga", 0.3333, 0.6667, 0.5075], ["Ga", 0.3333, 0.1667, 0.5075], ["Ga", 0.5, 0.5, 0.5075], ["Ga", 0.6667, 0.8333, 0.5075], ["Ga", 0.5, 0.0, 0.5075], ["Ga", 0.6667, 0.3333, 0.5075], ["Ga", 0.8333, 0.6667, 0.5075], ["Ga", 0.8333, 0.1667, 0.5075], ["N", 0.1667, 0.6667, 0.4933], ["N", 0.3333, 1.0, 0.4933], ["N", 0.1667, 0.1667, 0.4933], ["N", 0.3333, 0.5, 0.4933], ["N", 0.5, 0.8333, 0.4933], ["N", 0.5, 0.3333, 0.4933], ["N", 0.6667, 0.6667, 0.4933], ["N", 0.8333, 1.0, 0.4933], ["N", 0.6667, 0.1667, 0.4933], ["N", 0.8333, 0.5, 0.4933], ["N", 0.0, 0.8333, 0.4933], ["N", 1.0, 0.3333, 0.4933], ["Ga", 0.1667, 0.6667, 0.4499], ["Ga", 0.3333, 1.0, 0.4499], ["Ga", 0.1667, 0.1667, 0.4499], ["Ga", 0.3333, 0.5, 0.4499], ["Ga", 0.5, 0.8333, 0.4499], ["Ga", 0.5, 0.3333, 0.4499], ["Ga", 0.6667, 0.6667, 0.4499], ["Ga", 0.8333, 1.0, 0.4499], ["Ga", 0.6667, 0.1667, 0.4499], ["Ga", 0.8333, 0.5, 0.4499], ["Ga", 0.0, 0.8333, 0.4499], ["Ga", 1.0, 0.3333, 0.4499], ["N", 0.0, 0.5, 0.4357], ["N", 0.1667, 0.8333, 0.4357], ["N", 0.0, 0.0, 0.4357], ["N", 0.1667, 0.3333, 0.4357], ["N", 0.3333, 0.6667, 0.4357], ["N", 0.3333, 0.1667, 0.4357], ["N", 0.5, 0.5, 0.4357], ["N", 0.6667, 0.8333, 0.4357], ["N", 0.5, 0.0, 0.4357], ["N", 0.6667, 0.3333, 0.4357], ["N", 0.8333, 0.6667, 0.4357], ["N", 0.8333, 0.1667, 0.4357], ["Ga", 0.0, 0.5, 0.3922], ["Ga", 0.1667, 0.8333, 0.3922], ["Ga", 0.0, 0.0, 0.3922], ["Ga", 0.1667, 0.3333, 0.3922], ["Ga", 0.3333, 0.6667, 0.3922], ["Ga", 0.3333, 0.1667, 0.3922], ["Ga", 0.5, 0.5, 0.3922], ["Ga", 0.6667, 0.8333, 0.3922], ["Ga", 0.5, 0.0, 0.3922], ["Ga", 0.6667, 0.3333, 0.3922], ["Ga", 0.8333, 0.6667, 0.3922], ["Ga", 0.8333, 0.1667, 0.3922], ["N", 0.1667, 0.6667, 0.378], ["N", 0.3333, 1.0, 0.378], ["N", 0.1667, 0.1667, 0.378], ["N", 0.3333, 0.5, 0.378], ["N", 0.5, 0.8333, 0.378], ["N", 0.5, 0.3333, 0.378], ["N", 0.6667, 0.6667, 0.378], ["N", 0.8333, 1.0, 0.378], ["N", 0.6667, 0.1667, 0.378], ["N", 0.8333, 0.5, 0.378], ["N", 0.0, 0.8333, 0.378], ["N", 1.0, 0.3333, 0.378], ["H", 0.3333, 1.0, 0.3554], ["H", 0.1667, 0.1667, 0.3554], ["H", 0.3333, 0.5, 0.3554], ["H", 0.5, 0.8333, 0.3554], ["H", 0.6667, 0.6667, 0.3554], ["H", 0.6667, 0.1667, 0.3554], ["H", 0.8333, 0.5, 0.3554], ["H", 0.0, 0.8333, 0.3554], ["H", 1.0, 0.3333, 0.3554], ["Ga", 0.9959, 0.4953, 0.0005], ["Ga", 0.1635, 0.8282, 0.999], ["Ga", 0.9931, 0.9937, 0.9996], ["Ga", 0.1576, 0.3269, 0.9995], ["Ga", 0.3257, 0.658, 0.9983], ["Ga", 0.3262, 0.1617, 0.9986], ["Ga", 0.4921, 0.4917, 0.9992], ["Ga", 0.6638, 0.8258, 0.0016], ["Ga", 0.4903, 0.9954, 0.9997], ["Ga", 0.661, 0.3254, 0.0011], ["Ga", 0.8281, 0.6569, 0.9995], ["Ga", 0.8236, 0.1602, 0.0027], ["N", 0.1633, 0.6639, 0.0141], ["N", 0.3231, 0.9967, 0.0142], ["N", 0.1594, 0.1609, 0.0135], ["N", 0.3265, 0.4915, 0.0136], ["N", 0.4958, 0.8271, 0.0137], ["N", 0.492, 0.326, 0.0139], ["N", 0.6611, 0.6558, 0.0139], ["N", 0.8298, 0.9942, 0.015], ["N", 0.6577, 0.1595, 0.0153], ["N", 0.8289, 0.494, 0.0147], ["N", 0.9939, 0.827, 0.013], ["N", 0.9947, 0.3288, 0.0145], ["Ga", 0.1669, 0.667, 0.0572], ["Ga", 0.3318, 0.9999, 0.0573], ["Ga", 0.1661, 0.1661, 0.0571], ["Ga", 0.3326, 0.4993, 0.057], ["Ga", 0.4991, 0.8326, 0.057], ["Ga", 0.4984, 0.3322, 0.0572], ["Ga", 0.666, 0.6647, 0.0574], ["Ga", 0.8334, 0.9991, 0.058], ["Ga", 0.6649, 0.1656, 0.0581], ["Ga", 0.833, 0.4996, 0.0577], ["Ga", 0.9995, 0.8326, 0.057], ["Ga", 0.0002, 0.3334, 0.0577], ["N", 0.0, 0.5, 0.0719], ["N", 0.1667, 0.8333, 0.0719], ["N", 0.0, 0.0, 0.0719], ["N", 0.1667, 0.3333, 0.0719], ["N", 0.3333, 0.6667, 0.0719], ["N", 0.3333, 0.1667, 0.0719], ["N", 0.5, 0.5, 0.0719], ["N", 0.6667, 0.8333, 0.0719], ["N", 0.5, 0.0, 0.0719], ["N", 0.6667, 0.3333, 0.0719], ["N", 0.8333, 0.6667, 0.0719], ["N", 0.8333, 0.1667, 0.0719], ["Ga", 0.0, 0.5, 0.1153], ["Ga", 0.1667, 0.8333, 0.1153], ["Ga", 0.0, 0.0, 0.1153], ["Ga", 0.1667, 0.3333, 0.1153], ["Ga", 0.3333, 0.6667, 0.1153], ["Ga", 0.3333, 0.1667, 0.1153], ["Ga", 0.5, 0.5, 0.1153], ["Ga", 0.6667, 0.8333, 0.1153], ["Ga", 0.5, 0.0, 0.1153], ["Ga", 0.6667, 0.3333, 0.1153], ["Ga", 0.8333, 0.6667, 0.1153], ["Ga", 0.8333, 0.1667, 0.1153], ["N", 0.1667, 0.6667, 0.1295], ["N", 0.3333, 1.0, 0.1295], ["N", 0.1667, 0.1667, 0.1295], ["N", 0.3333, 0.5, 0.1295], ["N", 0.5, 0.8333, 0.1295], ["N", 0.5, 0.3333, 0.1295], ["N", 0.6667, 0.6667, 0.1295], ["N", 0.8333, 1.0, 0.1295], ["N", 0.6667, 0.1667, 0.1295], ["N", 0.8333, 0.5, 0.1295], ["N", 0.0, 0.8333, 0.1295], ["N", 1.0, 0.3333, 0.1295], ["Ga", 0.1667, 0.6667, 0.173], ["Ga", 0.3333, 1.0, 0.173], ["Ga", 0.1667, 0.1667, 0.173], ["Ga", 0.3333, 0.5, 0.173], ["Ga", 0.5, 0.8333, 0.173], ["Ga", 0.5, 0.3333, 0.173], ["Ga", 0.6667, 0.6667, 0.173], ["Ga", 0.8333, 1.0, 0.173], ["Ga", 0.6667, 0.1667, 0.173], ["Ga", 0.8333, 0.5, 0.173], ["Ga", 0.0, 0.8333, 0.173], ["Ga", 1.0, 0.3333, 0.173], ["N", 0.0, 0.5, 0.1872], ["N", 0.1667, 0.8333, 0.1872], ["N", 0.0, 0.0, 0.1872], ["N", 0.1667, 0.3333, 0.1872], ["N", 0.3333, 0.6667, 0.1872], ["N", 0.3333, 0.1667, 0.1872], ["N", 0.5, 0.5, 0.1872], ["N", 0.6667, 0.8333, 0.1872], ["N", 0.5, 0.0, 0.1872], ["N", 0.6667, 0.3333, 0.1872], ["N", 0.8333, 0.6667, 0.1872], ["N", 0.8333, 0.1667, 0.1872], ["Ga", 0.0, 0.5, 0.2306], ["Ga", 0.1667, 0.8333, 0.2306], ["Ga", 0.0, 0.0, 0.2306], ["Ga", 0.1667, 0.3333, 0.2306], ["Ga", 0.3333, 0.6667, 0.2306], ["Ga", 0.3333, 0.1667, 0.2306], ["Ga", 0.5, 0.5, 0.2306], ["Ga", 0.6667, 0.8333, 0.2306], ["Ga", 0.5, 0.0, 0.2306], ["Ga", 0.6667, 0.3333, 0.2306], ["Ga", 0.8333, 0.6667, 0.2306], ["Ga", 0.8333, 0.1667, 0.2306], ["N", 0.1667, 0.6667, 0.2448], ["N", 0.3333, 1.0, 0.2448], ["N", 0.1667, 0.1667, 0.2448], ["N", 0.3333, 0.5, 0.2448], ["N", 0.5, 0.8333, 0.2448], ["N", 0.5, 0.3333, 0.2448], ["N", 0.6667, 0.6667, 0.2448], ["N", 0.8333, 1.0, 0.2448], ["N", 0.6667, 0.1667, 0.2448], ["N", 0.8333, 0.5, 0.2448], ["N", 0.0, 0.8333, 0.2448], ["N", 1.0, 0.3333, 0.2448], ["H", 0.3333, 1.0, 0.2675], ["H", 0.1667, 0.1667, 0.2675], ["H", 0.3333, 0.5, 0.2675], ["H", 0.5, 0.8333, 0.2675], ["H", 0.6667, 0.6667, 0.2675], ["H", 0.6667, 0.1667, 0.2675], ["H", 0.8333, 0.5, 0.2675], ["H", 0.0, 0.8333, 0.2675], ["H", 1.0, 0.3333, 0.2675], ["O", 0.7253, 0.3804, 0.6651], ["O", 0.4828, 0.1583, 0.7291], ["O", 0.066, 0.6064, 0.7767], ["O", 0.0432, 0.5269, 0.6646], ["O", 0.5031, 0.0919, 0.7923], ["O", 0.483, 0.054, 0.8493], ["Zr", 0.9151, 0.3704, 0.6955], ["Zr", 0.0067, 0.6343, 0.9311], ["O", 0.1521, 0.2213, 0.8298], ["Zr", 0.132, 0.1728, 0.693], ["O", 0.2797, 0.1969, 0.7799], ["O", 0.1387, 0.3008, 0.9575], ["Zr", 0.891, 0.4128, 0.8715], ["O", 0.8436, 0.4859, 0.7164], ["O", 0.3226, 0.6434, 0.9584], ["O", 0.3729, 0.7548, 0.7742], ["O", 0.4444, 0.4655, 0.7705], ["Zr", 0.8073, 0.8048, 0.9304], ["O", 0.0681, 0.406, 0.8492], ["Zr", 0.5855, 0.2433, 0.826], ["O", 0.9366, 0.0735, 0.7838], ["O", 0.5939, 0.9017, 0.8195], ["O", 0.7446, 0.1938, 0.7162], ["La", 0.092, 0.8078, 0.8556], ["O", 0.9892, 0.8143, 0.9091], ["Zr", 0.759, 0.8455, 0.8123], ["O", 0.1267, 0.1506, 0.9076], ["O", 0.4726, 0.3188, 0.908], ["O", 0.3504, 0.6486, 0.6632], ["O", 0.6644, 0.6337, 0.9097], ["Zr", 0.3891, 0.2762, 0.742], ["O", 0.4775, 0.4626, 0.9573], ["O", 0.1808, 0.8179, 0.7157], ["O", 0.2379, 0.1024, 0.7188], ["O", 0.666, 0.3, 0.8693], ["O", 0.6693, 0.353, 0.7857], ["O", 0.3625, 0.5277, 0.8372], ["O", 0.8297, 0.7103, 0.7206], ["O", 0.4492, 0.7254, 0.8853], ["Zr", 0.3073, 0.338, 0.9315], ["Zr", 0.6533, 0.0387, 0.6828], ["Zr", 0.8689, 0.1072, 0.7426], ["O", 0.2306, 0.8405, 0.6618], ["O", 0.4492, 0.9748, 0.9611], ["O", 0.6768, 0.7924, 0.7661], ["Zr", 0.4796, 0.1371, 0.8913], ["O", 0.2714, 0.9945, 0.8955], ["La", 0.5733, 0.577, 0.8614], ["O", 0.8363, 0.6074, 0.7726], ["O", 0.2691, 0.745, 0.8406], ["O", 0.0563, 0.8699, 0.7615], ["O", 0.2047, 0.3462, 0.6641], ["O", 0.8983, 0.1169, 0.8451], ["Zr", 0.8262, 0.8603, 0.6924], ["Zr", 0.3307, 0.3736, 0.8084], ["O", 0.8724, 0.2826, 0.7717], ["O", 0.8202, 0.6979, 0.6637], ["Zr", 0.9708, 0.2459, 0.8096], ["Zr", 0.6543, 0.6018, 0.7617], ["O", 0.6557, 0.3327, 0.9611], ["Zr", 0.0863, 0.2458, 0.8714], ["O", 0.8157, 0.3042, 0.8266], ["O", 0.8289, 0.4908, 0.9075], ["O", 0.5803, 0.679, 0.7119], ["O", 0.6642, 0.6373, 0.809], ["O", 0.2588, 0.4169, 0.8935], ["O", 0.1367, 0.8223, 0.9569], ["La", 0.6773, 0.9862, 0.8691], ["O", 0.5063, 0.0616, 0.6612], ["Zr", 0.2673, 0.5976, 0.8679], ["O", 0.9601, 0.8836, 0.8225], ["Zr", 0.9952, 0.6934, 0.74], ["O", 0.0934, 0.6052, 0.891], ["O", 0.9686, 0.0166, 0.7201], ["O", 0.2952, 0.356, 0.7166], ["O", 0.9353, 0.2642, 0.8972], ["O", 0.6864, 0.8871, 0.6617], ["O", 0.4615, 0.9073, 0.7073], ["Zr", 0.6407, 0.1886, 0.7573], ["O", 0.8252, 0.6438, 0.9568], ["O", 0.7214, 0.8069, 0.8553], ["O", 0.8122, 0.9727, 0.911], ["O", 0.5286, 0.4951, 0.664], ["O", 0.2306, 0.9401, 0.8151], ["Zr", 0.9442, 0.1527, 0.9348], ["O", 0.6531, 0.0162, 0.7599], ["Zr", 0.651, 0.4566, 0.9327], ["Zr", 0.533, 0.8144, 0.7386], ["O", 0.7229, 0.9481, 0.7146], ["O", 0.0845, 0.5449, 0.7223], ["O", 0.8346, 0.1969, 0.6627], ["O", 0.8162, 0.148, 0.9625], ["O", 0.2913, 0.1314, 0.665], ["Zr", 0.2087, 0.5633, 0.7601], ["O", 0.4734, 0.3396, 0.8319], ["O", 0.9989, 0.508, 0.9601], ["O", 0.576, 0.0525, 0.9068], ["O", 0.9831, 0.9867, 0.9565], ["O", 0.1628, 0.4009, 0.787], ["Zr", 0.3344, 0.0121, 0.6951], ["O", 0.2918, 0.1575, 0.9564], ["O", 0.6774, 0.8098, 0.9611], ["O", 0.9166, 0.567, 0.8395], ["O", 0.3369, 0.6337, 0.7223], ["La", 0.4911, 0.8294, 0.9367], ["Zr", 0.4002, 0.5267, 0.6906], ["Zr", 0.2154, 0.6838, 0.6896], ["O", 0.5805, 0.4425, 0.727], ["Zr", 0.1139, 0.0017, 0.7933], ["O", 0.0097, 0.2643, 0.7142], ["Zr", 0.4098, 0.8932, 0.8118], ["Zr", 0.7109, 0.521, 0.691], ["O", 0.9897, 0.0082, 0.6642], ["Zr", 0.8801, 0.4842, 0.7979], ["Zr", 0.1574, 0.9865, 0.9314]]}, "definitions": "The barrier for holes is the channel's valence edge less the insulator's, and that for electrons is the insulator's conduction edge less the channel's. By our own rule, the glass's valence edge passes over one filled level for every 20 anions, which in oxides usually puts it 0.2 to 0.7 eV under the highest, and with nitrogen can put it further. Its conduction edge passes over up to as many empty levels that are spread over fewer than ten atoms.", "run_times": ["r²SCAN and HSE06 on the channel's crystal (4 atoms): 11 s on 16 vCPUs (Intel Xeon).", "melt, quench and vibrations of the glass with PET-MAD, 6 runs (103 atoms): 1,222 to 3,414 s each on 4 vCPUs (AMD EPYC, Intel Xeon).", "r²SCAN relaxation of the glass in the DFT code, 6 runs (103 atoms): 112 to 885 s each on 16 vCPUs (AMD EPYC, Intel Xeon).", "levels of the glass in the DFT code, once with HSE06 and twice with dielectric-dependent PBE0, 6 runs (103 atoms): 249 to 346 s each on 16 vCPUs (AMD EPYC, Intel Xeon).", "melt and quench of the insulator on the channel with PET-MAD, 10 runs (283 atoms): 774 to 5,680 s each on 16 vCPUs (AMD EPYC, Intel Xeon).", "r²SCAN relaxation of the stack in the DFT code, 10 runs (373 atoms): 333 to 715 s each on 16 vCPUs (AMD EPYC, Intel Xeon)."]}